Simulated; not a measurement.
{"formula": "Rb2CoO3", "space_group": "Cmce", "property": "lattice thermal conductivity", "of": {"temperature_K": 300}, "method": {"name": "the phonons' Boltzmann equation with three-phonon, four-phonon and isotope scattering but none by spins, and wave-like tunnelling between branches, on forces from r²SCAN+U", "program": "The DFT code, phono3py 4.13 and FourPhonon 1.3, with our own scripts for the force constants", "known_error": "In our test of r²SCAN near 300 K on 7 crystals with such strongly damped phonons, it was typically a factor of 1.4 from the measured value, and mostly too low. None of those was a metal or a magnet, or held hydrogen."}, "notes": ["The crystal is taken as perfectly ordered, and any mixing of its elements on one kind of site, as in a solid solution, would usually lower the conductivity, and greatly if their masses differ widely.", "The conductivity is a mean over directions, for the perfect lattice as it is at 0 K, whether or not that survives to this temperature.", "The force constants were fitted to the forces in 30 randomly displaced supercells, with Born charges found by perturbation theory with PBEsol+U, on the crystal as relaxed in that, with a U of 3.32 eV on Co.", "The forces are those of the antiferromagnetic state that was calculated, at 0 K. Heat that the spins carry is left out, and so is their scattering of phonons. That scattering would lower the lattice's part, above all where the spins are disordered. In our test at 300 K, MnF₂, MnO and MnTe, and NiO and Fe₂O₃ with a U, came out at 0.7 to 1.4 times their measured conductivities, but Cr₂O₃ at 3.4 times.", "The strongest bonds set the cubic forces' share, which says little of a loosely held atom.", "The carriers' medians are weighted by the heat that each mode carries, and that of the free path needn't be the product of the other two. These medians follow whichever modes still carry the heat, so more scattering can raise them.", "Branches are counted from the lowest at each wavevector.", "The phonons' mesh has 270 wavevectors, and a listed mode's share of the heat is that of all its equivalent wavevectors together. The modes nearest Γ also stand for the longer waves that the mesh misses, so their shares, and those of the lowest frequencies, depend on the mesh.", "Tunnelling between branches is in the conductivity, and is left out of the shares of the heat and of the medians.", "An element's sites are numbered in the order in which the structure lists them.", "The heat capacity and the diffusivity too are the vibrations' alone.", "Wavevectors q are in the reciprocal axes of the conventional cell.", "The remaining notes are on the crystal's structure and ground state.", "In our tests on oxides, the gap in r²SCAN with a U missed measured ones by 0.5 eV on average, and was about as often too wide as too narrow.", "r²SCAN+U can choose the wrong magnetic order, or give one to a crystal that really has none."], "caution": "Some of these results are doubtful; see the notes after them.", "structure": {"cell": {"a": 5.846, "b": 11.825, "c": 13.163}, "sites": [["Rb", "8f", 0, 0.0587, 0.1405], ["Rb", "8f", 0, 0.1363, 0.5751], ["Co", "8f", 0, 0.2432, 0.3293], ["O", "8e", 0.25, 0.2733, 0.25], ["O", "8f", 0, 0.0988, 0.3606], ["O", "8f", 0, 0.1682, 0.9356]], "relaxed_in": "r²SCAN+U (U = 2.3 eV on Co)", "starting_structure": "a calculated one from the Materials Cloud three-dimensional crystals database, as copied in the data set Massive Atomic Diversity"}, "values": {"conductivity_W_per_m_K": 1.6, "conductivity_by_axis_W_per_m_K": {"a": 2.2, "b": 1.2, "c": 1.4}, "isotopically_pure_conductivity_W_per_m_K": 1.6, "conductivity_in_100_nm_grains_W_per_m_K": 1.2, "conductivity_by_axis_within_one_100_nm_grain_W_per_m_K": {"a": 1.8, "b": 0.85, "c": 1.1}, "frequency_below_which_heat_is_carried_in_100_nm_grains_cm-1": {"50%": 42, "90%": 209}, "percent_of_heat_by_the_lowest_three_branches_in_100_nm_grains": 55, "lattice_thermal_diffusivity_mm2_per_s": 0.87, "isochoric_heat_capacity_MJ_per_m3_K": 1.85, "heat_carriers": {"median_free_path_nm": 26, "median_speed_km_per_s": 2.0, "median_lifetime_ps": 8.8, "percent_of_heat_capacity_that_carries_half_the_heat": 0.68}, "frequency_below_which_heat_is_carried_cm-1": {"50%": 34, "90%": 158}, "percent_of_heat_by_frequency_cm-1": {"0 to 50": 73, "50 to 100": 15, "100 to 150": 2, "150 to 200": 3, "200 to 250": 2, "250 to 300": 3, "over 300": 3}, "percent_of_heat_by_branch": {"1": 30, "2": 22, "3": 12, "4": 4, "5": 9, "6": 1, "7 to 72": 22}, "modes_that_carry_the_most_heat": [{"branch": 1, "at": "q = (0, 1/5, 1/3)", "equivalent_wavevectors": 4, "frequency_cm-1": 20, "speed_km_per_s": 2.0, "lifetime_ps": 50, "percent_of_heat": 3.7}, {"branch": 3, "at": "q = (1/9, 1/5, 0)", "equivalent_wavevectors": 4, "frequency_cm-1": 32, "speed_km_per_s": 4.0, "lifetime_ps": 15, "percent_of_heat": 3.3}, {"branch": 1, "at": "q = (0, 1/5, 0)", "equivalent_wavevectors": 2, "frequency_cm-1": 8, "speed_km_per_s": 1.5, "lifetime_ps": 210, "percent_of_heat": 3.3}, {"branch": 2, "at": "q = (0, 0, 1/3)", "equivalent_wavevectors": 2, "frequency_cm-1": 18, "speed_km_per_s": 2.0, "lifetime_ps": 62, "percent_of_heat": 3.2}, {"branch": 2, "at": "q = (1/9, 0, 0)", "equivalent_wavevectors": 2, "frequency_cm-1": 14, "speed_km_per_s": 2.2, "lifetime_ps": 80, "percent_of_heat": 3.0}, {"branch": 1, "at": "q = (1/9, 0, 0)", "equivalent_wavevectors": 2, "frequency_cm-1": 11, "speed_km_per_s": 1.8, "lifetime_ps": 110, "percent_of_heat": 2.9}, {"branch": 5, "at": "q = (1/9, 1/5, 1/3)", "equivalent_wavevectors": 8, "frequency_cm-1": 44, "speed_km_per_s": 3.4, "lifetime_ps": 7.7, "percent_of_heat": 2.6}, {"branch": 5, "at": "q = (1/9, 0, 1/3)", "equivalent_wavevectors": 4, "frequency_cm-1": 42, "speed_km_per_s": 3.7, "lifetime_ps": 9.7, "percent_of_heat": 2.3}], "heat_capacity_weighted_anharmonic_linewidth_percent_of_frequency": 4.4, "cubic_forces_at_classical_thermal_displacements_percent_of_harmonic": 24, "four_phonon_percent_of_heat_carrying_phonons_scattering": 14, "tunnelling_percent_of_conductivity": 13}, "ground_state": {"method": "r²SCAN+U", "program": "dft", "energy_above_hull_meV_per_atom": 0, "magnetic_order": "antiferromagnetic"}, "notes_on_the_results": {"notes": ["The conductivity would be 17% higher without four-phonon scattering, and 1% lower in the relaxation-time approximation.", "Our own correction for the longest sound waves, which phono3py's mesh samples poorly, gives 14% of the conductivity.", "The grains' walls are taken to scatter every phonon. The conductivity in grains includes 0.21 W/(m K) of tunnelling, which was calculated again with the walls' scattering added to the modes' widths. The values by axis within one grain include tunnelling.", "Tunnelling isn't calculated again for the mean values without four-phonon scattering and with one isotope of each element, but is held at 0.21 W/(m K).", "By the fitted force constants, the lowest optical mode at Γ is 43 cm⁻¹, moving the atoms mostly along a, with 60% of its kinetic energy on Rb (34% on Rb1 and 26% on Rb2), 24% on Co and 16% on O; and the lowest mode of the waves that double the cell, at q = (0, 0, 1/2), is 22 cm⁻¹, moving the atoms mostly along b, with 63% of its kinetic energy on Rb (32% on Rb1 and 31% on Rb2), 20% on Co and 17% on O. Under 40 cm⁻¹ the fit can be off by tens of cm⁻¹, and can hide a weak instability. A mode can be low because its atoms are heavy, so these shares needn't show which atom is held most loosely.", "At 300 K its phonons are strongly damped. Heat then also shifts their frequencies, which is left out, and can change the value by a third or more.", "A separate calculation of its harmonic spectrum, by frozen waves, found no imaginary mode at its own wavevectors."]}, "run_times": {"this_property": ["Drawing of randomly displaced supercells: 3 s on 4 vCPUs (AMD EPYC).", "r²SCAN+U single point, 34 runs (spin-polarised): from 55 s (192 atoms, 1 k-point) to 8.7 min (240 atoms, 2×2×2 k-mesh) on 16 vCPUs, summing to 82 min.", "PBEsol+U single point (48 atoms, 12 k-points, spin-polarised): 53 s on 4 vCPUs (AMD EPYC).", "PBEsol+U single point (48 atoms, 60 k-points, spin-polarised): 31 s on 16 vCPUs (AMD EPYC).", "PBEsol+U relaxation (48 atoms, 12 k-points, spin-polarised, 5 steps): 27 s on 16 vCPUs (AMD EPYC).", "PBEsol+U single point with band energies, 4 runs (48 atoms, 60 k-points, spin-polarised): from 40 s (bands at 10 k-points) to 86 s (bands at 52 k-points) on 16 vCPUs (AMD EPYC), summing to 4.1 min.", "PBEsol+U DFPT permittivity and Born charges with their ground state (48 atoms, 36 k-points, further k-points of its own for the field's response, spin-polarised): 3.7 min on 16 vCPUs (AMD EPYC).", "phono3py and FourPhonon, phonon Boltzmann transport with three-phonon scattering and randomly sampled four-phonon processes, after a fit of force constants to given forces (24 atoms, 270 three-phonon q-points): 5.9 min on 16 vCPUs (AMD EPYC).", "Together these used 26 vCPU-hours."]}}